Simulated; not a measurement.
{"material": "amorphous Al₀.₉Ti₀.₁O₁.₅₅ on monolayer WS₂", "family": "amorphous insulators on monolayer channels", "design": {"channel": "WS2", "host": "Al", "guest": "Ti", "share": 0.1, "nitrogen": 0}, "what": "one cell of amorphous Al₀.₉Ti₀.₁O₁.₅₅", "formula": "Al44Ti5O76", "method": "Quenched from the melt with the learned potential PET-MAD, which also gave the vibrations, and relaxed with its cell in r²SCAN (our DFT code). The gap with vibrations is from one snapshot, so its difference from the gap at rest is noisy. A gap is at Γ. It passes over one filled level for every 20 anions, and up to as many empty ones that are spread over fewer than ten atoms. Our DFT code is version 0.2.0, and VASP is version 6.6.1, in our patched build r10. PET-MAD gives forces in two ways, as the gradient of its energy and by a quicker direct prediction, which needn't agree with it. This cell was quenched with the gradient, and the glasses in the method's own check against measurements with the direct forces. The optical permittivity is from r²SCAN in VASP.", "check_against_measurements": {"summary": "This method failed its check, against 20 barriers for holes by photoemission on MoS₂ and WS₂ of one or more layers. A change of insulator was 1.31 eV off (root mean square), where 0.5 was allowed and predicting no change gives 1.28. The values were 1.0 eV off, and the worst, one each of TiO₂ and ZnO, 2.5 eV. Three changes of channel on silica were 0.95 eV off, against 0.57. Six conduction edges by internal photoemission were from 0.4 eV too low to 1.4 eV too high. These figures are from before hydrogen was tethered to the anions in the melt. The channel's gap, which the barrier for electrons subtracts, is unchecked, as are the density, the permittivity and the bonds.", "properties": {}}, "caveats": ["By our own rule, a cell is partly crystallised if its cations' strongest Bragg peak is over half a perfect crystal's. Glassy ones have 0.15 to 0.4 of it, and some lie between.", "The hybrid's gaps of these glasses can miss those of real films by about 2 eV either way. Silica's is 9.9 eV against a measured 8.9 (Afanas'ev and Stesmans, 2000)."], "quench_ps": 14.1, "partly_crystallised": false, "density_g_cm3": 2.944, "optical_permittivity_zz": 2.767, "gap_ev": {"r2scan": 4.196, "hse06": 5.574, "dielectric_dependent_pbe0": 7.537, "dielectric_dependent_pbe0_with_vibrations": 7.228}, "cations": {"Al": {"anions_around": 4.455, "median_bond_angstrom": 1.794}, "Ti": {"anions_around": 4.8, "median_bond_angstrom": 1.898}}, "largest_force_left_ev_angstrom": 0.059, "structure_from_learned_potential": {"lattice_angstrom": [[11.464, 0.0, 0.0], [0.0, 11.464, 0.0], [0.0, 0.0, 11.464]], "sites_fractional": [["O", 0.6236, 0.9953, 0.639], ["O", 0.7805, 0.373, 0.3137], ["Ti", 0.1732, 0.5087, 0.9748], ["O", 0.1295, 0.2279, 0.9892], ["Al", 0.8047, 0.6938, 0.4614], ["O", 0.99, 0.4764, 0.3495], ["O", 0.3216, 0.2727, 0.7497], ["Al", 0.1626, 0.6037, 0.6821], ["Al", 0.9308, 0.0783, 0.4589], ["O", 0.9099, 0.6739, 0.8793], ["O", 0.5523, 0.3217, 0.3443], ["O", 0.211, 0.4985, 0.7771], ["Al", 0.7899, 0.3107, 0.4601], ["Al", 0.9059, 0.5213, 0.8947], ["O", 0.4093, 0.4461, 0.2067], ["Al", 0.6555, 0.1519, 0.6414], ["O", 0.5129, 0.2033, 0.1737], ["Ti", 0.787, 0.7572, 0.93], ["O", 0.6989, 0.8005, 0.4951], ["Al", 0.5776, 0.5417, 0.8021], ["O", 0.3982, 0.875, 0.6429], ["O", 0.6849, 0.597, 0.8959], ["O", 0.0827, 0.5259, 0.574], ["Al", 0.6688, 0.9582, 0.9828], ["O", 0.807, 0.1216, 0.7182], ["O", 0.142, 0.3108, 0.5434], ["Al", 0.8355, 0.7745, 0.2071], ["O", 0.0814, 0.0698, 0.1303], ["O", 0.1887, 0.8734, 0.2709], ["O", 0.0478, 0.0064, 0.3933], ["O", 0.695, 0.2811, 0.0912], ["Al", 0.5755, 0.5271, 0.5478], ["Al", 0.0181, 0.3908, 0.6324], ["O", 0.526, 0.639, 0.0508], ["O", 0.2239, 0.4677, 0.3694], ["O", 0.796, 0.0096, 0.4706], ["Al", 0.0629, 0.8366, 0.3826], ["Al", 0.5709, 0.1702, 0.037], ["O", 0.1394, 0.6902, 0.3783], ["O", 0.1109, 0.2642, 0.3043], ["Al", 0.7571, 0.1899, 0.846], ["O", 0.4835, 0.6701, 0.7981], ["Al", 0.2151, 0.3176, 0.4094], ["O", 0.956, 0.2964, 0.1444], ["O", 0.0322, 0.4371, 0.9328], ["O", 0.6724, 0.2471, 0.5242], ["Al", 0.2224, 0.8287, 0.6596], ["O", 0.628, 0.2345, 0.7725], ["Al", 0.2009, 0.2279, 0.6632], ["O", 0.0194, 0.0766, 0.854], ["Al", 0.3323, 0.4154, 0.8099], ["O", 0.2814, 0.2489, 0.1554], ["Al", 0.6474, 0.2641, 0.2397], ["Al", 0.6866, 0.5719, 0.0502], ["O", 0.4568, 0.2293, 0.9472], ["O", 0.2796, 0.0793, 0.9679], ["O", 0.3771, 0.8406, 0.9504], ["O", 0.74, 0.8922, 0.2206], ["O", 0.21, 0.8885, 0.7966], ["O", 0.375, 0.7912, 0.4135], ["O", 0.8496, 0.6501, 0.6063], ["Al", 0.2716, 0.5094, 0.2275], ["Al", 0.8103, 0.5081, 0.6425], ["O", 0.2421, 0.0969, 0.5992], ["O", 0.6227, 0.8267, 0.9146], ["O", 0.1282, 0.8944, 0.0159], ["Al", 0.2702, 0.7527, 0.314], ["Al", 0.0259, 0.2785, 0.8861], ["O", 0.4809, 0.4277, 0.8093], ["O", 0.8709, 0.2685, 0.9138], ["O", 0.7054, 0.5426, 0.4613], ["Al", 0.1234, 0.2177, 0.1524], ["Ti", 0.6935, 0.99, 0.333], ["O", 0.2903, 0.3932, 0.9571], ["Al", 0.2207, 0.8106, 0.9257], ["Al", 0.8335, 0.3293, 0.0533], ["Al", 0.726, 0.5256, 0.3092], ["O", 0.5187, 0.6694, 0.5555], ["O", 0.9761, 0.8339, 0.2316], ["O", 0.2005, 0.6612, 0.9488], ["O", 0.0792, 0.7311, 0.6935], ["Ti", 0.5273, 0.7808, 0.4186], ["O", 0.0038, 0.0711, 0.5973], ["O", 0.4766, 0.4175, 0.5476], ["Al", 0.1357, 0.0218, 0.5258], ["Al", 0.7436, 0.9165, 0.5844], ["O", 0.3345, 0.6499, 0.2203], ["Al", 0.4963, 0.7412, 0.9386], ["Al", 0.4049, 0.996, 0.9339], ["O", 0.9079, 0.2211, 0.4135], ["O", 0.8685, 0.8917, 0.6833], ["O", 0.5553, 0.6761, 0.308], ["Al", 0.0896, 0.9184, 0.164], ["O", 0.7775, 0.6997, 0.0823], ["O", 0.5536, 0.9428, 0.3817], ["O", 0.911, 0.4665, 0.7504], ["O", 0.6398, 0.5124, 0.185], ["O", 0.8754, 0.3926, 0.5579], ["O", 0.8139, 0.657, 0.3091], ["O", 0.7134, 0.1334, 0.2823], ["O", 0.0714, 0.2846, 0.7394], ["Al", 0.462, 0.0136, 0.6518], ["Al", 0.4886, 0.5878, 0.1951], ["Al", 0.9498, 0.766, 0.6281], ["O", 0.2857, 0.6845, 0.6455], ["Al", 0.9362, 0.0351, 0.7315], ["O", 0.3537, 0.2581, 0.3949], ["O", 0.94, 0.7868, 0.4717], ["O", 0.4488, 0.059, 0.7976], ["O", 0.1572, 0.8738, 0.5285], ["O", 0.4883, 0.1657, 0.6045], ["O", 0.817, 0.904, 0.9693], ["O", 0.8177, 0.4775, 0.0194], ["Al", 0.4301, 0.7255, 0.6638], ["Al", 0.4706, 0.2215, 0.7885], ["O", 0.6962, 0.1064, 0.9546], ["O", 0.1597, 0.4923, 0.1293], ["Al", 0.4144, 0.2922, 0.2493], ["Al", 0.4958, 0.2818, 0.4848], ["Al", 0.1034, 0.5502, 0.4217], ["Al", 0.3049, 0.238, 0.0009], ["Ti", 0.9618, 0.3338, 0.3001], ["Al", 0.1226, 0.0504, 0.9707], ["O", 0.662, 0.5111, 0.6779], ["O", 0.5277, 0.0113, 0.0301]]}, "structure_after_r2scan": {"lattice_angstrom": [[11.315, -0.101, -0.244], [-0.101, 11.288, 0.126], [-0.244, 0.126, 11.677]], "sites_fractional": [["O", 0.6303, 0.989, 0.6281], ["O", 0.7734, 0.3803, 0.3142], ["Ti", 0.1748, 0.5054, 0.9773], ["O", 0.1308, 0.2278, 0.9912], ["Al", 0.8093, 0.6938, 0.4577], ["O", 0.9891, 0.4796, 0.3499], ["O", 0.3221, 0.2733, 0.7568], ["Al", 0.1675, 0.5974, 0.6808], ["Al", 0.9348, 0.0839, 0.4581], ["O", 0.9093, 0.6732, 0.8765], ["O", 0.5525, 0.3285, 0.3451], ["O", 0.2137, 0.4992, 0.7848], ["Al", 0.7829, 0.3128, 0.4577], ["Al", 0.9075, 0.5186, 0.8896], ["O", 0.401, 0.4466, 0.2072], ["Al", 0.6428, 0.143, 0.6406], ["O", 0.5122, 0.2145, 0.1727], ["Ti", 0.7914, 0.7591, 0.9304], ["O", 0.7012, 0.7989, 0.4852], ["Al", 0.5772, 0.545, 0.7994], ["O", 0.383, 0.8822, 0.6477], ["O", 0.679, 0.6011, 0.8985], ["O", 0.0874, 0.517, 0.5738], ["Al", 0.6836, 0.9512, 0.0217], ["O", 0.8104, 0.1181, 0.7221], ["O", 0.1489, 0.296, 0.5396], ["Al", 0.831, 0.7781, 0.1987], ["O", 0.0774, 0.0699, 0.1287], ["O", 0.1883, 0.8787, 0.2745], ["O", 0.0534, 0.0148, 0.3983], ["O", 0.6988, 0.28, 0.0928], ["Al", 0.5716, 0.5306, 0.5475], ["Al", 0.008, 0.3933, 0.6397], ["O", 0.519, 0.639, 0.048], ["O", 0.2254, 0.4676, 0.372], ["O", 0.8026, 0.0037, 0.4536], ["Al", 0.0669, 0.8415, 0.3849], ["Al", 0.5791, 0.1689, 0.0472], ["O", 0.1429, 0.6918, 0.3811], ["O", 0.1068, 0.2664, 0.3033], ["Al", 0.7572, 0.1729, 0.8484], ["O", 0.4859, 0.6766, 0.7934], ["Al", 0.2164, 0.3132, 0.4096], ["O", 0.9568, 0.2947, 0.1439], ["O", 0.034, 0.4318, 0.928], ["O", 0.6684, 0.244, 0.5256], ["Al", 0.2201, 0.8242, 0.6657], ["O", 0.6282, 0.2245, 0.7725], ["Al", 0.201, 0.2292, 0.6677], ["O", 0.0247, 0.0838, 0.8532], ["Al", 0.3341, 0.4148, 0.82], ["O", 0.2783, 0.2452, 0.1603], ["Al", 0.6471, 0.2829, 0.2376], ["Al", 0.6897, 0.5648, 0.047], ["O", 0.4617, 0.2279, 0.9549], ["O", 0.2841, 0.0786, 0.9751], ["O", 0.3792, 0.8432, 0.9465], ["O", 0.7342, 0.9055, 0.18], ["O", 0.1994, 0.8876, 0.7968], ["O", 0.3833, 0.7937, 0.4099], ["O", 0.8515, 0.6507, 0.6027], ["Al", 0.2653, 0.5109, 0.231], ["Al", 0.8043, 0.5081, 0.6369], ["O", 0.2515, 0.0893, 0.6186], ["O", 0.6288, 0.8319, 0.9321], ["O", 0.1309, 0.8938, 0.0199], ["Al", 0.271, 0.7549, 0.3134], ["Al", 0.0255, 0.2667, 0.8809], ["O", 0.4857, 0.4219, 0.8133], ["O", 0.8711, 0.2624, 0.9122], ["O", 0.7044, 0.5405, 0.4661], ["Al", 0.1168, 0.2222, 0.1526], ["Ti", 0.7004, 0.9909, 0.3137], ["O", 0.2977, 0.393, 0.9643], ["Al", 0.2193, 0.8131, 0.9272], ["Al", 0.8362, 0.3231, 0.046], ["Al", 0.6997, 0.5373, 0.3116], ["O", 0.5207, 0.6771, 0.5555], ["O", 0.9715, 0.8397, 0.2341], ["O", 0.2013, 0.6606, 0.9534], ["O", 0.0827, 0.7227, 0.692], ["Ti", 0.5355, 0.7738, 0.4095], ["O", 0.0101, 0.0773, 0.5984], ["O", 0.4722, 0.4178, 0.5427], ["Al", 0.139, 0.0241, 0.5316], ["Al", 0.7462, 0.9186, 0.5731], ["O", 0.3306, 0.6541, 0.2199], ["Al", 0.499, 0.7439, 0.9353], ["Al", 0.4128, 0.0008, 0.9406], ["O", 0.9041, 0.2272, 0.413], ["O", 0.8769, 0.8933, 0.6727], ["O", 0.5591, 0.649, 0.3122], ["Al", 0.0878, 0.9179, 0.1627], ["O", 0.7832, 0.6926, 0.0811], ["O", 0.5624, 0.93, 0.3505], ["O", 0.9092, 0.467, 0.7467], ["O", 0.6356, 0.5029, 0.176], ["O", 0.8698, 0.3919, 0.5587], ["O", 0.8005, 0.6666, 0.3074], ["O", 0.7069, 0.1406, 0.2804], ["O", 0.0726, 0.2861, 0.7373], ["Al", 0.4041, 0.036, 0.6571], ["Al", 0.4829, 0.5838, 0.186], ["Al", 0.9547, 0.767, 0.624], ["O", 0.2886, 0.6815, 0.6418], ["Al", 0.9409, 0.0359, 0.7291], ["O", 0.3538, 0.2521, 0.3926], ["O", 0.9452, 0.7857, 0.469], ["O", 0.443, 0.0653, 0.8017], ["O", 0.1573, 0.8743, 0.5328], ["O", 0.4802, 0.1628, 0.5974], ["O", 0.8343, 0.9005, 0.9765], ["O", 0.819, 0.4727, 0.0097], ["Al", 0.4327, 0.7355, 0.6583], ["Al", 0.4753, 0.23, 0.8028], ["O", 0.7038, 0.0995, 0.9671], ["O", 0.155, 0.4853, 0.1286], ["Al", 0.4116, 0.2909, 0.2514], ["Al", 0.4969, 0.2815, 0.4826], ["Al", 0.1072, 0.5486, 0.4252], ["Al", 0.3096, 0.2363, 0.0116], ["Ti", 0.9566, 0.3378, 0.2975], ["Al", 0.1252, 0.0536, 0.9766], ["O", 0.6585, 0.5152, 0.6792], ["O", 0.5325, 0.0108, 0.0455]]}, "run_times": ["r²SCAN and HSE06 on the channel in our DFT code, 2 runs (3 to 12 atoms): 22 to 28 s each on 16 vCPUs (AMD EPYC, Intel Xeon).", "melt and quench of the film with PET-MAD, 16 runs (142 atoms): 2,288 to 2,883 s each on 4 vCPUs (AMD EPYC).", "relaxation of the sheet on the film with PET-MAD and D3, 16 runs (178 atoms): 428 to 734 s each on 4 vCPUs (AMD EPYC).", "r²SCAN+rVV10 relaxation of the stack in our DFT code, 16 runs (178 atoms): 55 to 167 s each on 16 vCPUs (AMD EPYC, Intel Xeon).", "melt, quench and vibrations of the glass with PET-MAD, on its energy's gradient, 6 runs (125 atoms): 5,654 to 5,824 s each on 4 vCPUs (AMD EPYC).", "r²SCAN relaxation of the glass in our DFT code, 6 runs (125 atoms): 121 to 263 s each on 16 vCPUs (AMD EPYC, Intel Xeon).", "levels of the glass in our DFT code, once with HSE06 and twice with dielectric-dependent PBE0, 6 runs (125 atoms): 168 to 220 s each on 16 vCPUs (AMD EPYC)."]}